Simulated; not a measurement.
{"formula": "LiAl3", "space_group": "Pm-3m", "property": "the elastic constants, and the bulk, shear and Young's moduli", "method": {"name": "small strains, starting from the crystal as relaxed in optB88-vdW", "program": "VASP 6.6.1", "run_in": "optB88-vdW", "as_run": ["VASP strained the relaxed crystal, in optB88-vdW."], "in_general": "The cell is strained slightly along each independent direction, its atoms are relaxed, and the elastic constants are read from the stresses, in the ground state's own method and magnetic order. The moduli are Hill's means for a dense polycrystal at 0 K. They say how a perfect crystal gives at first, and nothing of when it yields or breaks. Our DFT code, VASP or ABINIT gives the forces and stresses, and our own scripts fit the constants to them. Outside our DFT code they also relax the atoms, and they correct VASP's stress for its cutoff."}, "notes": ["VASP strained the relaxed crystal, in optB88-vdW."], "structure": {"cell": {"a": 4.033}, "sites": [["Li", "1a", 0, 0, 0], ["Al", "3c", 0, 0.5, 0.5]], "relaxed_in": "optB88-vdW", "starting_structure": "a calculated one from the Materials Project"}, "values": {"bulk_modulus_in_GPa": 60, "shear_modulus_in_GPa": 40, "Young's_modulus_in_GPa": 98}, "notes_on_the_results": {"notes": ["Elastic constants in GPa (atoms relaxed under strains of about 2%): C₁₁ = 129, C₁₂ = 26.1, C₄₄ = 33.9.", "A polycrystal, by Hill's mean: bulk modulus 60.4 GPa, shear modulus 40.0 GPa, Young's modulus 98.4 GPa, Poisson's ratio 0.23."]}, "run_times": {"this_calculation": ["The learned potential PET-OMat, finite-difference Hessian to precondition DFT's relaxation, 2 runs (4 atoms): 1 s each on 4 vCPUs (AMD EPYC).", "VASP, optB88-vdW relaxation in a fixed cell for the elastic constants, 2 runs (4 atoms, 18×18×18 k-mesh, 1 step): 42 to 62 s each on 16 vCPUs (AMD EPYC).", "Together these used 28 vCPU-minutes."]}}